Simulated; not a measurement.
{"solid": "PtSi", "about": "A candidate conductor for atomic layer deposition. It was relaxed from a database's structure, with no shaking. No other forms were searched, so this needn't be the lowest or the usual one.", "method": "Plane-wave PAW DFT, with no Hubbard U or spin–orbit coupling. rev-vdW-DF2 made the structures, and the other functionals are single points on those. Each energy had a search for lower electronic states, and is extrapolated to no smearing. optB88-vdW is close kin to rev-vdW-DF2, so their agreement shows little, and RPBE has no dispersion, which leaves layered and molecular crystals strained or unbound. Every functional's thermal terms come from rev-vdW-DF2's harmonic phonons (by phonopy), at a fixed volume, with no electronic, magnetic or configurational entropy. Melting, sublimation and other changes of phase are ignored.", "lab_check": "Against 26 measured enthalpies of formation of silicides and aluminides, the mean absolute error was 0.032 eV an atom (5.9% of the mean size) in rev-vdW-DF2, 0.046 (8.6%) in r²SCAN+rVV10, 0.049 (9.1%) in optB88-vdW and 0.026 (4.8%) in RPBE. In rev-vdW-DF2, 226 differences between them of over 0.1 eV an atom (0.29 on average) were 15% off, and 100% had the right sign. So rev-vdW-DF2 met our pass mark (0.07 eV an atom and 15%, with differences under 50% off and 85% right in sign). Other solids weren't checked.", "formation_in_eV_an_atom": {"from": "solid Pt and solid Si", "static_energy": {"rev-vdW-DF2": -0.635, "r²SCAN+rVV10": -0.684, "optB88-vdW": -0.581, "RPBE": -0.645}, "agreement_on_that": "The methods agree on the sign, and range over 0.10 eV an atom, or 16% of their mean.", "enthalpy_at_298_K": {"rev-vdW-DF2": -0.637, "r²SCAN+rVV10": -0.686, "optB88-vdW": -0.584, "RPBE": -0.647}, "free_energy_at_200_°C": {"rev-vdW-DF2": -0.645, "r²SCAN+rVV10": -0.694, "optB88-vdW": -0.591, "RPBE": -0.655}, "free_energy_at_300_°C": {"rev-vdW-DF2": -0.647, "r²SCAN+rVV10": -0.696, "optB88-vdW": -0.593, "RPBE": -0.656}, "free_energy_at_400_°C": {"rev-vdW-DF2": -0.649, "r²SCAN+rVV10": -0.697, "optB88-vdW": -0.595, "RPBE": -0.658}}, "in_rev-vdW-DF2": {"space_group": "Pnma (62)", "volume_in_Å³_an_atom": 15.3, "shortest_distances_in_Å": {"Pt–Pt": 2.908, "Pt–Si": 2.431, "Si–Si": 2.897}, "structure": {"cell": {"a_Å": 5.657, "b_Å": 3.626, "c_Å": 5.967, "alpha": 90.0, "beta": 90.0, "gamma": 90.0}, "fractional_positions": "Si 0.1791 0.2500 0.5838; Si 0.8209 0.7500 0.4162; Si 0.6791 0.2500 0.9162; Si 0.3209 0.7500 0.0838; Pt 0.9940 0.2500 0.1935; Pt 0.0060 0.7500 0.8065; Pt 0.4940 0.2500 0.3065; Pt 0.5060 0.7500 0.6935"}, "phonons": {"atoms_in_the_supercell": 64, "highest_in_cm⁻¹_with_no_LO–TO_splitting": 402, "zero_point_energy_in_eV_an_atom": 0.037, "entropy_at_298_K_in_J/K_a_mole_of_formula_units": 64.6}}, "relaxed_in_each_other_functional": {"r²SCAN+rVV10": {"volume_changes_by_percent": -2.3}, "optB88-vdW": {"volume_changes_by_percent": 1.9}, "RPBE": {"volume_changes_by_percent": 2.1}}, "run_times": ["rev-vdW-DF2 relaxation of a crystal (8 atoms): 12 s on 16 vCPUs (AMD EPYC).", "rev-vdW-DF2 single point, with a search for lower electronic states (8 atoms): 18 s on 16 vCPUs (AMD EPYC).", "r²SCAN+rVV10 single point, with a search for lower electronic states (8 atoms): 29 s on 16 vCPUs (AMD EPYC).", "optB88-vdW single point, with a search for lower electronic states (8 atoms): 19 s on 16 vCPUs (AMD EPYC).", "RPBE single point, with a search for lower electronic states (8 atoms): 16 s on 16 vCPUs (AMD EPYC).", "rev-vdW-DF2 forces for phonopy's finite displacements, in the DFT code (64 atoms): 347 s on 16 vCPUs (AMD EPYC).", "r²SCAN+rVV10 relaxation of a crystal (8 atoms): 23 s on 16 vCPUs (AMD EPYC).", "optB88-vdW relaxation of a crystal (8 atoms): 14 s on 16 vCPUs (AMD EPYC).", "RPBE relaxation of a crystal (8 atoms): 13 s on 16 vCPUs (AMD EPYC)."]}